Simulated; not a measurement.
{"property": "core-level binding energies and their shifts (XPS)", "surface": "bare cubic TaN(100), distorted", "species": "CCTBA (dicobalt hexacarbonyl tert-butylacetylene), adsorbed whole. 4 of its O are each bonded to 1 Ta of the surface; 4 of its C are each bonded to 1 Ta of the surface.", "structure_from": "r²SCAN+rVV10 in our DFT code relaxed it, after a search with a learned potential. It's the lowest structure found in which the adsorbate stays whole, and its reactions, which may lead lower, weren't searched for. In that functional it lies at -5.34 eV from the clean slab and the free adsorbate.", "slab": "The slab was cut from the bulk crystal, with 3 atomic layers. The lowest is held at the bulk's places. The best arrangements from annealing with the learned potential PET-MAD-S were at most 0.01 eV lower in DFT. Here its cell has 48 Ta, 48 N, 12 C, 2 Co, 6 O and 10 H in all, on 1.54 nm², which makes 0.65 of the added species per nm². Real cubic TaN has vacancies. This perfect, thin slab distorts, which lifts one top N in four and lowers the energy by about 0.17 eV for each top Ta. That pattern is this cell's, not a measured one, and an adsorbate can change it. The clean face is metastable, as a rearranged form of a slab of 64 atoms lies about 0.9 eV lower in r²SCAN+rVV10.", "definition": "A binding energy is the energy that takes one electron out of that atom's core shell, with the other electrons relaxed and the nuclei held, as in the main line of an X-ray photoelectron spectrum (XPS). It counts from the Fermi level. For a shift from a gas, the clean face's work function is added. A shift is this line less the other, so that a positive one is a higher binding energy. Its initial-state part is the change in the depth of the shell's Kohn–Sham level without a hole, and its final-state part is the rest, which is negative where the hole is better screened. Satellites, multiplets and vibrations are left out.", "method": "Plane-wave PAW DFT in VASP 6.6.1, in r²SCAN, RPBE and PBEsol, all on that one structure, with a cutoff of 450 eV, real-space projectors, Gaussian smearing of 0.15 eV, a Γ-centred 3×3 mesh, and the Coulomb kernel cut off across the vacuum. The PAW files are Ta_pv, N_GW, C, Co, O and H. Each energy is the difference of two self-consistent total energies, with and without the hole (ΔSCF). The hole is spherical and has no spin, and the rest of the core is frozen. The runs have no spin. The electron goes to the Fermi level. Our own classical correction, for a charge and its mirror image with the calculated dipole, takes out the repulsion of the hole's periodic images. Charges are Bader's, from critic2, and count the hole's own. They're only a rough guide to a shift, since a hole makes its atom's basin swell, and the border between two atoms of one element moves easily. So a species' gain of Bader electrons overstates what the hole draws from the slab, most of all where its atom is bonded to the surface. A bond here is a distance within about 0.4 Å of the sum of two covalent radii.", "scale": "The calculation gives only differences, so each functional is made to match one measured line of each element, which no shift depends on: Co 2p3/2 at 778.06 eV from the Fermi level in CoTe₂ (as given by Shelke et al., 2025); O 1s at 539.9 eV in H2O gas (as given by Ozaki et al., 2016); C 1s at 290.84 eV in CH4 gas (as given by Wang and Chong, 2025); Ta 4f7/2 at 21.6 eV from the Fermi level in tantalum (as given by the X-Ray Data Booklet); N 1s at 405.52 eV in NH3 gas (as given by Jana and Herbert, 2023).", "known_errors": "Our lab check was on faces of metals, clean and with atoms or small molecules. r²SCAN missed 19 measured shifts of the substrate's own top atoms by 0.07 eV on average, or 20% of their mean size (RPBE by 0.06 eV and PBEsol by 0.06 eV), and by 0.1 at most, and had the right sign in 15 of the 15 of 0.2 eV or more. It missed 34 binding energies by 0.20 eV on average, or 0.05% (RPBE by 0.26 eV and PBEsol by 0.27 eV), and by 0.7 at most. In a change of those from one species or surface to another it missed by 0.29 eV, or 23% of the changes' mean size. That met our own marks. It had no case like this one, with such a species on this sort of substrate, so these values' errors may be larger. A transition metal's own line in a compound is less sure: r²SCAN missed 6 measured shifts of Ti, Cr, Fe and Co between gases by 0.45 eV on average, or 18% (HSE06 by 0.30 eV). The scale of Co and Ta is set in a metallic crystal, and carries over to other materials less well. On such scales r²SCAN's binding energies of gases were off from measurements by -0.1 to +0.1 eV for Sn, -1.2 to -0.3 eV for Ti, -1.1 to -0.3 eV for Cr, +0.3 to +0.4 eV for Fe and +0.2 to +0.9 eV for Co (at most 0.3%), and no other element was tested. A distance between such a line and another element's has that error too, and shifts between like compounds should be surer. On the molecules by which we chose the PAW files, r²SCAN's shifts differed on average from those of all-electron PySCF, whose whole core relaxes, by 0.04 eV for Co (5%; 2 molecules; 0.17 eV in the final-state part alone), 0.03 eV for O (2%; 8 molecules; 0.05 eV in the final-state part alone), 0.05 eV for C (1%; 10 molecules; 0.03 eV in the final-state part alone), 0.19 eV for Ta (6%; 3 molecules; 0.07 eV in the final-state part alone) and 0.04 eV for N (1%; 8 molecules; 0.02 eV in the final-state part alone). In tests on Al, Cu or Ru, a line moved by 0.02 eV on average and 0.07 at most with the holes twice as far apart, at the same coverage (6 holes, in PBEsol); by 0.01 eV on average and 0.02 at most with a finer k-mesh (6 holes, in PBEsol); by 0.04 eV on average and 0.14 at most with a cutoff of 600 eV and exact projectors (6 holes, in r²SCAN). At the top of a tall species the holes' distance moved one by 0.11 eV. No thicker slab of a metal was tested. No shift of a surface species from a free molecule was checked against measurements, and such a one also has the error of the face's vacuum level. The lines are for this coverage, and include the field of the species in the other cells. In three PBEsol tests outside metals, a quarter of the coverage moved a line by 0.14 to 0.37 eV, or 14 to 27% of the species' change to the vacuum level. A line also depends on its structure: bonds 0.02 Å shorter moved one molecule's Hf 4f by 0.22 eV.", "doubts_on_the_structure": ["With the adsorbate, r²SCAN+rVV10 has a magnetic state about 0.05 eV lower, which wasn't taken.", "It counts as whole, but has 1 Co–Co bond stretched by over 18%, and so has gone part of the way to a reaction."], "not_calculated": "The lines of 1 further sort of atom in or beside the species.", "substrate": {"about": "Its own lines are of a hole in a supercell of 128 atoms of the bulk crystal, at the slab's calculated lattice. The scales' crystals have lattices of their own, so even a pure metal's line can differ a little from the one that sets its scale.", "doubt": "Ta's levels in the clean slab's middle lie 0.8 eV higher than the bulk's, from the Fermi level in r²SCAN. So the slab is probably too thin, or too distorted, and its lines and shifts may be off by as much.", "binding_energy_eV": {"Ta 4f7/2": {"r²SCAN": 24.02, "RPBE": 23.92, "PBEsol": 23.89}, "N 1s": {"r²SCAN": 398.42, "RPBE": 398.45, "PBEsol": 398.64}}, "clean_face's_work_function_eV": {"r²SCAN": 3.28, "RPBE": 3.18, "PBEsol": 3.49}, "work_function_with_the_species_in_r²SCAN_eV": 4.27}, "lines": [{"line": "Co 2p3/2", "atom": "Co1", "which_is": "Co in CCTBA, bonded to 5 C", "atoms_like_it_with_itself": 2, "bond_lengths_ang": {"C": [1.74, 1.74, 1.75, 2.0, 2.06]}, "height_over_the_clean_face's_outermost_heavy_atom_ang": 2.6, "binding_energy_eV": {"r²SCAN": 779.98, "RPBE": 779.93, "PBEsol": 779.88}, "shifts": [{"from": "free CCTBA's Co bonded to 5 C and Co", "eV": {"r²SCAN": -3.61, "RPBE": -3.63, "PBEsol": -3.49}, "initial-state_part_in_r²SCAN_eV": -1.45, "final-state_part_in_r²SCAN_eV": -2.16}], "in_r²SCAN": {"bader_charge_without_and_with_the_hole_e": [0.54, 0.36], "species'_gain_of_bader_electrons_with_the_hole": 0.86, "correction_for_the_hole's_images_already_included_eV": 0.0}}, {"line": "O 1s", "atom": "O2", "which_is": "O in CCTBA, bonded to C, and to Ta of the surface", "atoms_like_it_with_itself": 4, "bond_lengths_ang": {"C": [1.25], "surface Ta": [2.13]}, "height_over_the_clean_face's_outermost_heavy_atom_ang": 1.5, "binding_energy_eV": {"r²SCAN": 532.04, "RPBE": 531.96, "PBEsol": 532.08}, "shifts": [{"from": "free CCTBA's O bonded to C", "eV": {"r²SCAN": -4.2, "RPBE": -4.17, "PBEsol": -3.97}, "initial-state_part_in_r²SCAN_eV": -1.82, "final-state_part_in_r²SCAN_eV": -2.38}], "in_r²SCAN": {"bader_charge_without_and_with_the_hole_e": [-1.22, -0.76], "species'_gain_of_bader_electrons_with_the_hole": 0.73, "range_of_the_like_atoms'_initial-state_shifts_from_this_one_eV": [-0.02, 0.04], "correction_for_the_hole's_images_already_included_eV": -0.01}}, {"line": "C 1s", "atom": "C3", "which_is": "C in CCTBA, bonded to O and Co, and to Ta of the surface", "atoms_like_it_with_itself": 4, "bond_lengths_ang": {"O": [1.25], "Co": [1.75], "surface Ta": [2.23]}, "height_over_the_clean_face's_outermost_heavy_atom_ang": 1.6, "binding_energy_eV": {"r²SCAN": 285.02, "RPBE": 284.9, "PBEsol": 285.1}, "shifts": [{"from": "free CCTBA's C bonded to O and Co (the mean of 6 such atoms, at 293.23 eV in r²SCAN, which lie from 293.15 to 293.38)", "eV": {"r²SCAN": -4.93, "RPBE": -4.81, "PBEsol": -4.65}, "initial-state_part_in_r²SCAN_eV": -1.72, "final-state_part_in_r²SCAN_eV": -3.21}], "in_r²SCAN": {"bader_charge_without_and_with_the_hole_e": [0.39, -0.26], "species'_gain_of_bader_electrons_with_the_hole": 0.95, "correction_for_the_hole's_images_already_included_eV": 0.0}}, {"line": "O 1s", "atom": "O4", "which_is": "O in CCTBA, bonded to C", "atoms_like_it_with_itself": 2, "bond_lengths_ang": {"C": [1.15]}, "height_over_the_clean_face's_outermost_heavy_atom_ang": 4.2, "doubt": "The hole draws much of an electron from the slab, although it lies over 4 Å above the surface. That state may be weak in a spectrum, whose main line would then lie higher.", "binding_energy_eV": {"r²SCAN": 532.74, "RPBE": 532.61, "PBEsol": 532.66}, "shifts": [{"from": "free CCTBA's O bonded to C", "eV": {"r²SCAN": -3.5, "RPBE": -3.52, "PBEsol": -3.4}, "initial-state_part_in_r²SCAN_eV": -1.55, "final-state_part_in_r²SCAN_eV": -1.95}], "in_r²SCAN": {"bader_charge_without_and_with_the_hole_e": [-1.16, -0.73], "species'_gain_of_bader_electrons_with_the_hole": 0.78, "correction_for_the_hole's_images_already_included_eV": -0.03}}, {"line": "C 1s", "atom": "C5", "which_is": "C in CCTBA, bonded to O and Co", "atoms_like_it_with_itself": 2, "bond_lengths_ang": {"O": [1.15], "Co": [1.74]}, "height_over_the_clean_face's_outermost_heavy_atom_ang": 3.6, "binding_energy_eV": {"r²SCAN": 286.21, "RPBE": 285.95, "PBEsol": 286.13}, "shifts": [{"from": "free CCTBA's C bonded to O and Co (the mean of 6 such atoms, at 293.23 eV in r²SCAN, which lie from 293.15 to 293.38)", "eV": {"r²SCAN": -3.74, "RPBE": -3.76, "PBEsol": -3.62}, "initial-state_part_in_r²SCAN_eV": -1.5, "final-state_part_in_r²SCAN_eV": -2.24}], "in_r²SCAN": {"bader_charge_without_and_with_the_hole_e": [0.97, 0.32], "species'_gain_of_bader_electrons_with_the_hole": 0.84, "correction_for_the_hole's_images_already_included_eV": -0.01}}, {"line": "C 1s", "atom": "C6", "which_is": "C in CCTBA, bonded to H, C and 2 Co", "atoms_like_it_with_itself": 1, "bond_lengths_ang": {"H": [1.08], "C": [1.32], "Co": [2.0, 2.01]}, "height_over_the_clean_face's_outermost_heavy_atom_ang": 3.6, "binding_energy_eV": {"r²SCAN": 283.6, "RPBE": 283.56, "PBEsol": 283.68}, "shifts": [{"from": "free CCTBA's C bonded to H, C and 2 Co", "eV": {"r²SCAN": -3.31, "RPBE": -3.35, "PBEsol": -3.2}, "initial-state_part_in_r²SCAN_eV": -1.38, "final-state_part_in_r²SCAN_eV": -1.93}], "in_r²SCAN": {"bader_charge_without_and_with_the_hole_e": [-0.3, -1.25], "species'_gain_of_bader_electrons_with_the_hole": 0.81, "correction_for_the_hole's_images_already_included_eV": -0.02}}, {"line": "C 1s", "atom": "C7", "which_is": "C in CCTBA, bonded to 2 C and 2 Co", "atoms_like_it_with_itself": 1, "bond_lengths_ang": {"C": [1.32, 1.51], "Co": [2.06, 2.06]}, "height_over_the_clean_face's_outermost_heavy_atom_ang": 3.8, "binding_energy_eV": {"r²SCAN": 283.71, "RPBE": 283.67, "PBEsol": 283.85}, "shifts": [{"from": "free CCTBA's C bonded to 2 C and 2 Co", "eV": {"r²SCAN": -3.34, "RPBE": -3.38, "PBEsol": -3.23}, "initial-state_part_in_r²SCAN_eV": -1.33, "final-state_part_in_r²SCAN_eV": -2.01}], "in_r²SCAN": {"bader_charge_without_and_with_the_hole_e": [-0.27, -1.21], "species'_gain_of_bader_electrons_with_the_hole": 0.81, "correction_for_the_hole's_images_already_included_eV": -0.02}}, {"line": "C 1s", "atom": "C8", "which_is": "C in CCTBA, bonded to 3 H and C", "atoms_like_it_with_itself": 3, "bond_lengths_ang": {"H": [1.09, 1.09, 1.09], "C": [1.54]}, "height_over_the_clean_face's_outermost_heavy_atom_ang": 5.8, "doubt": "With a hole in every cell the work function is under 2 eV, so the species probably draws too many electrons. In one such test, putting the holes twice as far apart cut those by 30%, and the line by 0.11 eV. The hole draws much of an electron from the slab, although it lies over 4 Å above the surface. That state may be weak in a spectrum, whose main line would then lie higher.", "binding_energy_eV": {"r²SCAN": 284.68, "RPBE": 284.7, "PBEsol": 284.59}, "shifts": [{"from": "free CCTBA's C bonded to 3 H and C", "eV": {"r²SCAN": -2.58, "RPBE": -2.58, "PBEsol": -2.48}, "initial-state_part_in_r²SCAN_eV": -1.39, "final-state_part_in_r²SCAN_eV": -1.19}], "in_r²SCAN": {"bader_charge_without_and_with_the_hole_e": [-0.05, -1.07], "species'_gain_of_bader_electrons_with_the_hole": 0.69, "range_of_the_like_atoms'_initial-state_shifts_from_this_one_eV": [-0.27, 0.0], "correction_for_the_hole's_images_already_included_eV": -0.29}}, {"line": "Ta 4f7/2", "atom": "Ta9", "which_is": "surface Ta bonded to 5 N, and to 2 C of the species", "atoms_like_it_with_itself": 2, "bond_lengths_ang": {"N": [2.2, 2.22, 2.26, 2.27, 2.61], "species C": [2.23, 2.29]}, "height_over_the_clean_face's_outermost_heavy_atom_ang": -0.1, "binding_energy_eV": {"r²SCAN": 23.97, "RPBE": 23.79, "PBEsol": 23.74}, "shifts": [{"from": "the substrate's own line", "eV": {"r²SCAN": -0.05, "RPBE": -0.13, "PBEsol": -0.16}, "initial-state_part_in_r²SCAN_eV": -0.25, "final-state_part_in_r²SCAN_eV": 0.2}], "in_r²SCAN": {"bader_charge_without_and_with_the_hole_e": [2.06, 1.57], "correction_for_the_hole's_images_already_included_eV": 0.0}}, {"line": "Ta 4f7/2", "atom": "Ta10", "which_is": "surface Ta bonded to 5 N, and to O of the species", "atoms_like_it_with_itself": 4, "bond_lengths_ang": {"N": [2.21, 2.21, 2.22, 2.24, 2.29], "species O": [2.13]}, "height_over_the_clean_face's_outermost_heavy_atom_ang": -0.6, "binding_energy_eV": {"r²SCAN": 24.07, "RPBE": 23.91, "PBEsol": 23.88}, "shifts": [{"from": "the substrate's own line", "eV": {"r²SCAN": 0.05, "RPBE": 0.0, "PBEsol": -0.01}, "initial-state_part_in_r²SCAN_eV": -0.02, "final-state_part_in_r²SCAN_eV": 0.07}], "in_r²SCAN": {"bader_charge_without_and_with_the_hole_e": [2.01, 1.51], "range_of_the_like_atoms'_initial-state_shifts_from_this_one_eV": [0.0, 0.09], "correction_for_the_hole's_images_already_included_eV": 0.0}}], "agreement_of_the_functionals": {"shifts_whose_sign_they_agree_on": 8, "shifts_whose_sign_they_disagree_on": 0, "other_shifts_within_0.1_eV_of_zero_in_one_or_more": 2, "their_mean_span": "0.15 eV, or 5% of the shifts' mean size"}, "clean_face's_top_atoms'_binding_energies_in_r²SCAN_eV": ["Ta bonded to 5 N, 0.7 Å deep: 23.85"], "structure": {"about": "In Å, with z along the outward normal. The atoms with lines are numbered, and the rest of the species and the slab's nearest atoms follow.", "cell_ang": [[12.409, 0.0, 0.0], [0.0, 12.409, 0.0], [0.0, 0.0, 22.0]], "atoms": ["Co1 0.00 0.00 0.00", "O2 -0.03 -2.69 -1.10", "C3 3.10 -1.50 -0.98", "O4 -2.32 -0.29 1.69", "C5 -1.37 -0.15 1.06", "C6 1.53 -0.72 1.08", "C7 1.55 0.60 1.22", "C8 2.78 1.37 3.22", "Ta9 3.11 -0.04 -2.67", "Ta10 0.02 3.09 -3.20", "C 1.57 1.64 2.31", "C 0.29 1.51 3.14", "C 1.66 3.07 1.76", "Co 3.08 -0.05 0.00", "C 3.14 1.42 -0.92", "O 3.16 2.66 -1.11", "O 3.09 -2.75 -1.10", "C 4.43 -0.28 1.07", "O 5.37 -0.47 1.70", "C -0.05 1.48 -0.93", "O -0.06 2.72 -1.11", "C -0.03 -1.45 -0.96", "H 2.74 2.05 4.08", "H 3.71 1.56 2.69", "H 2.78 0.35 3.59", "H 0.15 0.49 3.51", "H 0.34 2.18 4.00", "H -0.59 1.79 2.55", "H 2.58 3.21 1.20", "H 0.82 3.29 1.11", "H 1.65 3.77 2.59", "H 1.51 -1.63 1.65", "Ta 3.07 2.99 -3.20", "Ta 0.05 -3.10 -3.19", "Ta 3.04 -3.23 -3.17", "N 1.56 -1.51 -3.18", "N -0.02 2.86 -5.40", "N -1.56 4.63 -3.04", "N 1.53 1.44 -3.16", "N 1.60 4.62 -2.89", "Ta -0.02 0.00 -2.67", "N 4.69 -1.58 -3.15", "N 4.70 1.48 -3.20", "N -1.61 1.49 -3.17", "N 3.10 -0.18 -5.28", "N -1.59 -1.56 -3.19", "Ta 1.39 4.58 -5.19", "Ta -1.35 4.59 -5.31", "N 1.47 7.70 -2.81", "Ta 0.07 6.15 -3.23", "Ta 1.70 1.49 -5.32", "N 4.66 4.62 -3.09", "Ta -1.72 1.48 -5.34", "N 4.67 -4.71 -3.10", "Ta 6.30 -0.12 -3.27", "N -1.60 7.70 -3.10"]}, "run_times": ["the ground state of a slab in VASP, in PBEsol and then RPBE and then r²SCAN (126 atoms): 3,408 s on 16 vCPUs (AMD EPYC).", "a core hole of a slab in VASP, in PBEsol and then RPBE and then r²SCAN, 10 runs (126 atoms): 2,731 to 4,484 s each on 16 vCPUs (AMD EPYC, Intel Xeon)."]}